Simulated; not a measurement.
{"material": "amorphous SiO₂/largely crystalline HfO₂ with an oxide layer of 75% Na and 25% Tb", "family": "dipole layers between amorphous silica and largely crystalline hafnia", "design": {"dopant": "Na", "codopant": "Tb", "share": 25}, "added_cations_1e14_per_cm2": {"Na": 5.44, "Tb": 1.81}, "method": "Learned potentials made this structure. NEP89 quenched the two films, and PET-MAD relaxed them, and then, with every mass set to 25 u, melted the middle of the stack at 5000 K, held it at 3200 K for 4.5 ps, cooled it to 1400 K in 9 ps and then to 100 K, and relaxed it. r²SCAN in our DFT code at 500 eV (PAW, Γ point, dipole correction) then relaxed it for up to 12 steps, towards 0.12 eV/Å. Atoms tagged 0 stayed where the potentials put them, and those tagged 2 moved as one body. The undoped stacks' and crystalline oxides' values were calculated beforehand in our DFT code, with the same PAW files. A threshold shift is the vacuum step of a blank, which is the same stack with a layer of HfO₂, less this stack's. The learned potential is poor for open 4f shells, so it melted Y in place of Tb, and only the DFT relaxation tells the two apart. There Tb is trivalent, with its 4f electrons held in the core, so their levels are left out of the gap.", "check_against_measurements": "This method missed its check: for six elements, differences between mean shifts were 0.32 V off, where 0.25 was allowed and predicting no change gives 0.44. That supports a large change's direction, and not its size. The other quantities are unchecked. No measured shift was compared for Na. No measured shift was compared for Tb.", "limits": "There is no silicon channel, gate metal or fixed charge, and the layer was put at the interface by hand. The potentials have no explicit long-range electrostatics. PET-MAD's energies favour large dipoles more than r²SCAN's do, so it probably exaggerates differences between layers. The slab's free faces can set its gap. The melt's height is fixed by an assumed volume for each oxide, which the added thickness mostly repeats.", "note": "This is one small glass. Its step scatters from glass to glass by 0.6 to 1.2 V, depending on the layer, so only the mean of many is a prediction. A state's shares are as our DFT code divides it among the atoms, and another division would give other shares.", "caution": "Some of these results are doubtful; see the notes after them.", "zero_of_the_shifts": "The blank only adds HfO₂ to HfO₂, which should shift nothing, yet its vacuum step lies 0.26 ± 0.05 V from that of the stack with no layer, for an unknown cause. So the zero of these shifts is unsure by about that much, and those from the blank were mostly more negative than the measured ones.", "threshold_shift_of_all_cells_V": {"mean": -1.317, "standard_error": 0.083, "cells": 126, "mean_from_the_stack_with_no_layer": -1.059}, "r2SCAN": {"vacuum_step_hafnia_less_silica_eV": -0.376, "slab_gap_eV": 4.194, "highest_filled_state_shares": {"O": 0.95, "Si": 0.0, "Hf": 0.04, "Na": 0.01, "Tb": 0.01}, "lowest_empty_state_shares": {"O": 0.67, "Si": 0.23, "Hf": 0.01, "Na": 0.09, "Tb": 0.0}, "threshold_shift_V": -1.144, "largest_force_left_eV_per_angstrom": 0.515, "dopants": {"Na": {"effective_coordination_number": 4.12, "oxygen_bond_angstrom": 2.363, "share_of_its_oxygens_on_Si": 0.57, "share_of_its_oxygens_on_Hf": 0.62}, "Tb": {"effective_coordination_number": 6.23, "oxygen_bond_angstrom": 2.299, "share_of_its_oxygens_on_Si": 0.25, "share_of_its_oxygens_on_Hf": 0.92}}, "Si_O_Si_bridges": 44, "oxygens_on_one_Si": 8, "O_O_bonds": 0}, "structure_from_the_learned_potentials": {"cell_angstrom": [10.5, 10.5, 28.0], "elements": "O Si O Si O O O Si O O Si Si O O Si Si O Si O Si O O O O O O Si O O Si Si O Si O O O O O O O O O Si O Si Si Si Si O O O O O O O O Si Si O O O O Si Si O O Si O O O O Si O O Hf O Hf O O O O O O O Hf Hf O Hf O O O O O O O O O O O Hf O Hf O O O Hf Hf O Hf O Hf O O O O Hf O O O O O Hf Hf Hf O Hf O Hf O O O O O Hf Hf O Hf Hf Hf O Hf O Hf O O O O Na Na Na O O O Tb Na Na Na Tb", "tags": "10011010111001110001011000111001110010000001100101111000100010110011111012112111111111122212211122222221211122212221212122211111222121122221112211111111111111", "positions_angstrom": [[6.436, 10.172, 17.253], [8.084, 5.656, 6.503], [2.458, 1.23, 7.7], [0.43, 1.474, 12.069], [4.268, 6.429, 9.865], [4.621, 7.228, 5.408], [2.409, 3.021, 9.789], [8.967, 0.831, 7.088], [4.507, 7.446, 12.2], [6.619, 8.884, 10.731], [2.742, 3.283, 11.375], [7.81, 8.662, 6.705], [7.625, 8.585, 8.338], [8.273, 6.917, 10.347], [3.664, 7.575, 10.85], [7.93, 8.423, 9.903], [8.011, 5.58, 8.132], [2.859, 3.557, 5.67], [8.404, 7.239, 6.176], [7.922, 5.762, 14.12], [5.014, 1.647, 7.146], [9.272, 6.619, 14.407], [9.761, 2.62, 11.904], [6.356, 9.006, 6.073], [0.539, 3.223, 7.868], [4.599, 8.04, 7.872], [5.731, 2.262, 11.021], [8.963, 4.46, 10.307], [6.651, 6.685, 13.612], [5.016, 5.669, 5.822], [3.93, 6.607, 8.298], [7.09, 2.863, 11.727], [1.274, 7.391, 9.166], [2.391, 4.63, 12.091], [9.648, 1.973, 6.139], [4.716, 5.544, 7.4], [0.541, 0.508, 10.751], [10.43, 6.488, 8.856], [6.643, 5.344, 5.738], [5.637, 10.237, 8.661], [2.336, 6.854, 8.056], [2.965, 3.714, 7.282], [6.07, 1.26, 8.293], [0.146, 0.689, 13.448], [5.281, 7.648, 13.653], [10.417, 3.417, 6.349], [4.815, 8.59, 6.342], [9.73, 7.844, 15.411], [9.85, 0.458, 8.382], [9.197, 9.328, 10.334], [8.499, 8.918, 15.45], [1.18, 5.004, 19.024], [2.028, 7.39, 10.667], [3.967, 4.629, 5.075], [7.546, 1.38, 7.646], [0.984, 8.976, 8.947], [5.405, 9.845, 10.249], [3.644, 0.997, 6.557], [3.87, 9.921, 6.127], [9.304, 4.615, 6.118], [4.408, 3.009, 11.593], [1.226, 3.705, 5.367], [8.99, 5.815, 9.397], [8.552, 3.686, 11.685], [8.76, 9.914, 6.3], [3.258, 1.998, 5.311], [10.434, 10.071, 9.577], [5.542, 0.65, 11.248], [5.941, 2.392, 9.436], [8.382, 4.742, 12.898], [1.954, 2.069, 12.19], [2.073, 2.758, 8.234], [1.175, 3.036, 15.383], [3.079, 8.85, 21.103], [8.491, 3.749, 16.918], [8.282, 7.536, 19.212], [1.327, 7.736, 21.388], [1.232, 7.52, 19.196], [1.333, 10.272, 18.867], [2.925, 2.15, 17.224], [10.445, 0.078, 16.731], [3.187, 4.682, 17.507], [4.892, 1.954, 19.116], [4.767, 7.082, 19.302], [2.983, 0.929, 18.829], [2.831, 6.302, 18.83], [3.762, 9.988, 17.725], [10.078, 10.323, 22.491], [8.326, 3.92, 22.917], [4.825, 3.92, 22.925], [0.702, 8.234, 15.015], [8.329, 1.114, 22.866], [1.33, 9.174, 22.915], [4.715, 4.124, 15.319], [7.577, 4.906, 15.436], [5.667, 4.743, 17.928], [10.077, 8.85, 21.102], [8.326, 9.172, 22.917], [4.827, 6.363, 22.868], [3.079, 5.07, 22.493], [10.074, 1.073, 20.906], [3.079, 10.319, 22.494], [1.324, 6.364, 22.86], [8.404, 2.23, 19.315], [1.323, 1.116, 22.864], [10.155, 0.905, 18.725], [10.052, 6.19, 18.638], [8.328, 5.011, 18.568], [6.578, 10.321, 22.493], [3.08, 3.6, 21.102], [8.326, 2.485, 21.391], [10.061, 2.458, 17.368], [6.573, 3.601, 21.104], [3.079, 1.073, 20.911], [4.828, 9.171, 22.92], [1.373, 3.621, 17.503], [6.572, 6.324, 20.911], [5.6, 9.135, 14.191], [6.575, 8.852, 21.101], [1.33, 2.321, 19.231], [10.077, 6.322, 20.907], [8.326, 7.736, 21.391], [6.576, 5.069, 22.495], [10.376, 1.541, 15.371], [10.288, 4.939, 16.919], [7.917, 8.772, 17.445], [6.534, 7.32, 17.161], [4.696, 10.134, 15.906], [1.33, 3.922, 22.917], [3.078, 6.323, 20.91], [4.831, 1.114, 22.87], [6.811, 2.539, 17.249], [8.329, 6.361, 22.861], [4.767, 3.1, 17.004], [6.61, 6.183, 18.855], [10.078, 3.598, 21.102], [4.827, 7.733, 21.392], [1.329, 2.484, 21.39], [10.078, 5.07, 22.49], [9.756, 7.576, 17.065], [6.827, 1.139, 18.719], [8.464, 10.247, 18.758], [4.826, 2.483, 21.394], [6.576, 1.075, 20.91], [3.97, 9.131, 10.418], [8.655, 2.382, 15.176], [4.166, 6.949, 14.533], [0.894, 5.011, 14.046], [3.015, 1.99, 14.557], [6.568, 2.912, 14.521], [2.846, 10.111, 15.248], [3.001, 7.292, 17.12], [5.027, 1.486, 15.55], [4.689, 6.106, 16.363], [4.246, 5.018, 13.233], [7.605, 10.182, 13.909], [1.753, 9.325, 13.488], [1.708, 9.055, 16.934]]}, "structure_after_r2SCAN": {"cell_angstrom": [10.5, 10.5, 28.0], "elements": "O Si O Si O O O Si O O Si Si O O Si Si O Si O Si O O O O O O Si O O Si Si O Si O O O O O O O O O Si O Si Si Si Si O O O O O O O O Si Si O O O O Si Si O O Si O O O O Si O O Hf O Hf O O O O O O O Hf Hf O Hf O O O O O O O O O O O Hf O Hf O O O Hf Hf O Hf O Hf O O O O Hf O O O O O Hf Hf Hf O Hf O Hf O O O O O Hf Hf O Hf Hf Hf O Hf O Hf O O O O Na Na Na O O O Tb Na Na Na Tb", "tags": "10011010111001110001011000111001110010000001100101111000100010110011111012112111111111122212211122222221211122212221212122211111222121122221112211111111111111", "positions_angstrom": [[6.24, 9.687, 17.024], [8.084, 5.656, 6.503], [2.458, 1.23, 7.7], [0.461, 1.431, 11.982], [4.268, 6.401, 9.861], [4.621, 7.228, 5.408], [2.437, 2.989, 9.764], [8.967, 0.831, 7.088], [4.328, 7.257, 12.324], [6.619, 8.855, 10.708], [2.753, 3.306, 11.339], [7.81, 8.662, 6.705], [7.625, 8.585, 8.338], [8.286, 6.898, 10.345], [3.632, 7.479, 10.9], [7.941, 8.409, 9.908], [8.011, 5.58, 8.132], [2.859, 3.557, 5.67], [8.404, 7.239, 6.176], [7.757, 5.46, 14.042], [5.014, 1.647, 7.146], [9.096, 6.291, 14.356], [9.752, 2.517, 11.79], [6.356, 9.006, 6.073], [0.539, 3.223, 7.868], [4.599, 8.04, 7.872], [5.687, 2.216, 10.975], [8.976, 4.404, 10.24], [6.474, 6.389, 13.573], [5.016, 5.669, 5.822], [3.93, 6.607, 8.298], [7.102, 2.717, 11.599], [1.269, 7.388, 9.167], [2.428, 4.703, 11.933], [9.648, 1.973, 6.139], [4.716, 5.544, 7.4], [0.639, 0.496, 10.659], [10.43, 6.488, 8.856], [6.643, 5.344, 5.738], [5.637, 10.237, 8.661], [2.336, 6.854, 8.056], [2.965, 3.714, 7.282], [6.07, 1.26, 8.293], [0.195, 0.544, 13.282], [5.348, 7.619, 13.597], [10.417, 3.417, 6.349], [4.815, 8.59, 6.342], [9.548, 7.569, 15.256], [9.85, 0.458, 8.382], [9.211, 9.318, 10.321], [8.29, 8.582, 15.325], [0.984, 4.515, 18.84], [2.001, 7.363, 10.663], [3.967, 4.629, 5.075], [7.546, 1.38, 7.646], [0.984, 8.976, 8.947], [5.393, 9.802, 10.248], [3.644, 0.997, 6.557], [3.87, 9.921, 6.127], [9.304, 4.615, 6.118], [4.41, 2.996, 11.586], [1.226, 3.705, 5.367], [8.997, 5.796, 9.398], [8.535, 3.556, 11.571], [8.76, 9.914, 6.3], [3.258, 1.998, 5.311], [10.44, 10.061, 9.56], [5.444, 0.626, 11.197], [5.879, 2.406, 9.397], [8.275, 4.576, 12.767], [1.934, 2.118, 12.15], [2.073, 2.758, 8.234], [1.024, 2.701, 15.251], [2.897, 8.317, 20.899], [8.284, 3.307, 16.773], [8.128, 7.034, 19.027], [1.144, 7.203, 21.184], [1.051, 7.033, 19.024], [1.156, 9.794, 18.65], [2.751, 1.673, 17.009], [10.267, -0.312, 16.526], [3.102, 4.15, 17.436], [4.717, 1.455, 18.89], [4.585, 6.488, 18.986], [2.818, 0.437, 18.602], [2.629, 5.785, 18.634], [3.566, 9.48, 17.475], [9.895, 9.79, 22.287], [8.144, 3.388, 22.713], [4.642, 3.387, 22.72], [0.497, 7.931, 14.766], [8.146, 0.582, 22.662], [1.147, 8.642, 22.711], [4.496, 3.798, 15.132], [7.398, 4.495, 15.27], [5.644, 4.231, 17.627], [9.894, 8.317, 20.898], [8.143, 8.639, 22.713], [4.644, 5.83, 22.663], [2.896, 4.537, 22.289], [9.892, 0.54, 20.702], [2.897, 9.786, 22.29], [1.142, 5.831, 22.656], [8.204, 1.743, 19.1], [1.14, 0.583, 22.659], [9.978, 0.435, 18.514], [9.898, 5.759, 18.434], [8.216, 4.51, 18.435], [6.395, 9.788, 22.289], [2.897, 3.068, 20.898], [8.143, 1.952, 21.187], [9.882, 2.052, 17.206], [6.391, 3.068, 20.9], [2.896, 0.54, 20.707], [4.645, 8.638, 22.716], [1.226, 3.147, 17.348], [6.389, 5.791, 20.707], [5.722, 9.14, 13.808], [6.392, 8.319, 20.897], [1.167, 1.816, 19.03], [9.894, 5.79, 20.703], [8.143, 7.203, 21.187], [6.393, 4.536, 22.291], [10.249, 1.19, 15.202], [10.106, 4.534, 16.716], [7.732, 8.305, 17.288], [6.445, 6.8, 16.998], [4.451, 9.635, 15.618], [1.147, 3.389, 22.713], [2.896, 5.791, 20.705], [4.648, 0.581, 22.665], [6.663, 2.009, 17.003], [8.146, 5.828, 22.657], [4.608, 2.634, 16.761], [6.494, 5.649, 18.664], [9.896, 3.066, 20.898], [4.644, 7.2, 21.188], [1.146, 1.952, 21.186], [9.896, 4.537, 22.286], [9.653, 7.241, 16.896], [6.639, 0.65, 18.506], [8.282, 9.776, 18.57], [4.644, 1.95, 21.19], [6.393, 0.542, 20.705], [4.002, 9.02, 10.478], [8.508, 1.971, 14.968], [4.369, 7.343, 14.828], [0.554, 4.85, 14.504], [2.853, 1.629, 14.376], [6.363, 2.646, 14.21], [2.614, 9.768, 15.014], [2.641, 6.674, 16.856], [4.88, 1.038, 15.344], [4.551, 5.73, 16.263], [4.157, 5.001, 13.191], [7.231, 10.475, 14.823], [1.483, 9.056, 13.225], [1.524, 8.588, 16.729]]}, "notes_on_the_results": {"known_limit": "Where our DFT code holds a lanthanide's 4f shell in the core, it uses pslibrary's PAW files with an added f projector. That projector was set by agreement with VASP, so a repeat in VASP isn't wholly independent. "}, "run_times": ["melt and quench of 2 cells with the learned potential PET-MAD, 64 runs (158 atoms): 2,491 to 6,196 s each on 4 vCPUs (AMD EPYC, Intel Xeon).", "r²SCAN relaxation in our DFT code, 127 runs (158 atoms): 100 to 1,220 s each on 16 vCPUs (AMD EPYC, Intel Xeon).", "HSE06 single point in our DFT code, 4 runs (158 atoms): 748 to 918 s each on 16 vCPUs (Intel Xeon)."]}